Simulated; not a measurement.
{"formula": "BaCr(BO3)2", "space_group": "P-1", "property": "effective masses", "method": {"name": "r²SCAN+U without spin–orbit coupling or phonons, as the bare bands' conductivity masses, averaged over each edge's carriers at 300 K", "program": "The DFT code and BoltzTraP2 26.3.1", "known_error": "We have no test on magnets, whose masses depend strongly on the functional and the U."}, "notes": ["A carrier's mass is the harmonic mean over directions.", "The distance to the next band is the least at one k-point, among the states within 0.1 eV of the edge.", "A density-of-states mass is that of one band with both spins which would hold as many carriers.", "The moments are held in their order, which a real crystal may have lost at 300 K. Another order, even of nearly the same energy, can halve or double a heavy mass.", "These masses can depend strongly on the U, and with the same U two codes differed by a quarter in one of our tests. Real carriers in such a crystal may hop as small polarons, which are left out.", "Coordinates of k are in the reciprocal axes of the conventional cell.", "The remaining notes are on the crystal's structure and ground state.", "r²SCAN+U can choose the wrong magnetic order, or give one to a crystal that really has none.", "With a U, an order of the d orbitals can distort a crystal far more than it really does."], "caution": "Some of these results are doubtful; see the notes after them.", "values": {"electron_mass_mₑ": 1.2, "electron_masses_by_direction_mₑ": {"at 10° from [110]": 0.59, "at 10° from [1−10]": 1.5, "at 8° from the normal to the ab plane": 5.7}, "electron_density_of_states_mass_mₑ": 0.95, "effective_density_of_conduction_states_at_300_K_per_cm3": 2.3e+19, "conduction_bottom_at": "Γ", "distance_to_the_next_conduction_band_of_its_spin_eV": 3.18, "distance_to_the_conduction_bottom_of_the_other_spin_eV": 2.2, "hole_mass_mₑ": 2.9, "hole_masses_by_direction_mₑ": {"at 9° from a": 1.7, "at 30° from [1−10]": 3.0, "at 13° from the normal to the ab plane": 10}, "hole_density_of_states_mass_mₑ": 3.8, "effective_density_of_valence_states_at_300_K_per_cm3": 1.8e+20, "valence_top_at": "near k = (−0.17, 0.37, 0.64)", "distance_to_the_next_valence_band_of_its_spin_eV": 0.3, "distance_to_the_valence_top_of_the_other_spin_eV": 0.41}, "structure": {"cell": {"a": 4.914, "b": 4.944, "c": 6.217, "alpha": 66.61, "beta": 89.29, "gamma": 60.91}, "sites": [["Ba", "1a", 0, 0, 0], ["Cr", "1f", 0.5, 0, 0.5], ["B", "2i", 0.2275, 0.5378, 0.6877], ["O", "2i", 0.0808, 0.3683, 0.2993], ["O", "2i", 0.3347, 0.7461, 0.6969], ["O", "2i", 0.4476, 0.2169, 0.7109]], "relaxed_in": "r²SCAN+U (U = 1 eV on Cr)", "starting_structure": "a calculated one from the Alexandria database"}, "ground_state": {"method": "r²SCAN+U", "program": "dft", "energy_above_hull_meV_per_atom": 86, "magnetic_order": "ferromagnetic", "kind_of_order_is_decided_in_this_method": false}, "notes_on_the_results": {"notes": ["HSE06 puts the valence top at zone-boundary point k = (0, 0, 0.5), so the holes' masses may differ from these.", "The gap of these bands, 0.14 eV, is well under HSE06's, 1.77, but HSE06 can overstate the gaps of such compounds, so either may be the nearer.", "The real crystal may be a metal, without these band edges.", "The remaining notes are on the crystal's structure and ground state.", "The crystal's relaxation began in space group R-3 with 10 atoms in the primitive cell, and didn't keep that symmetry.", "The magnetic order is undecided, since the lowest states are too close to rank with confidence.", "The gap depends on the order: in r²SCAN+U and on the same k-points, another state, with opposed spins and no net moment, has a gap that is 0.11 eV wider.", "In our tests on oxides of tetravalent or pentavalent Cr, so narrow a gap in r²SCAN with a U was typically a quarter of HSE06's. So it may be several times too narrow, though the only one that we could set against measurement was too wide."]}, "run_times": {"this_property": ["r²SCAN+U single point with band energies, 6 runs (10 atoms, 384 k-points, spin-polarised): from 15 s (bands at 1 k-point) to 26 s (bands at 271 k-points) on 16 vCPUs (AMD EPYC), summing to 1.9 min.", "BoltzTraP2, band interpolation and Boltzmann transport (10 atoms, 4 bands, 787 irreducible k-points): 23 s on 4 vCPUs (AMD EPYC).", "Together these used 33 vCPU-minutes."]}}